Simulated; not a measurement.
{"formula": "Sc3O2N", "space_group": "Immm", "property": "optical response and colour of a metal", "method": {"name": "r²SCAN", "program": "dft", "known_error": "In our tests on 21 metals, its reflectance near 633 nm missed the measured one by 4 percentage points in the median, but by 19 to 28 in copper, TiN and AuAl₂, and in an earlier test by 38 in VN."}, "notes": ["The spectrum is that of independent particles, without local fields or spin–orbit coupling. The free electrons' damping isn't calculated, but taken as 0.1 eV. The transitions between bands are smeared by 0.1 eV, and their lifetimes, which would smooth peaks and dips, are left out.", "A reflectance is a flat surface's at normal incidence, and the colour is that of its mirror reflection in daylight. They and ε are means over polarisations. The film is free-standing and has that mean ε, and the sunlight is AM1.5G. The sphere is far smaller than the wavelength, and a value for a range is a mean over photon energy.", "The lowest plasmon is taken as the first energy at which ε₁ rises through zero with an ε₂ under 2, or under 5 if that zero is sharp. The strongest peak of energy loss can lie far higher."], "values": {"unscreened_plasma_energy_of_free_electrons_eV": 6.07, "least_unscreened_plasma_energy_over_polarisations_eV": 5.24, "polarisation_of_plasmon_and_onset": "along b", "lowest_plasmon_eV": 3.08, "interband_onset_eV": null, "width_of_clear_window_above_plasmon_eV": 1.2, "reflectance_percent": {"450 nm": 55, "550 nm": 81, "633 nm": 87, "650 nm": 87}, "permittivity_at_633_nm": {"ε1": -7.7, "ε2": 1.8}, "interband_ε2": {"0.5 eV": 18, "0.75 eV": 5.7, "1 eV": 15, "1.25 eV": 5.2, "1.5 eV": 2.7, "2 eV": 1.3, "3 eV": 0.79, "5 eV": 2.1}, "plasmonic_quality_−ε1/ε2_at_633_nm": 4.2, "colour_CIELAB": {"L*": 92, "a*": -4, "b*": 21, "C*": 22}, "sunlight_absorbed_by_an_opaque_piece_percent": 20, "daylight_through_a_10_nm_film_percent": 78, "width_of_hyperbolic_range_eV": 0.0, "absorption_of_a_small_sphere_in_water_um2_per_um3": {"400 to 700 nm": 73, "700 to 1350 nm": 2.7}, "mean_interband_ε2_from_800_to_2500_nm": 8.1}, "structure": {"cell": {"a": 3.151, "b": 4.453, "c": 9.493}, "sites": [["Sc", "2a", 0, 0, 0], ["Sc", "4i", 0, 0, 0.3407], ["O", "4j", 0.5, 0, 0.1677], ["N", "2d", 0.5, 0, 0.5]], "relaxed_in": "r²SCAN", "starting_structure": "a calculated one from the Alexandria database"}, "ground_state": {"method": "r²SCAN", "program": "dft", "energy_above_hull_meV_per_atom": 17, "magnetic_order": "none"}, "notes_on_the_results": {"notes": ["The free electrons' plasma energy is 6.07 eV (6.1 along a, 6.7 along b and 5.2 along c). The plasmon is given for light polarised along b, where the crystal conducts best. With the transitions between bands, the lowest plasmon lies at 3.08 eV, where that polarisation's ε₁ rises through zero and ε₂, with the free electrons' part, is 0.75. By axis, the lowest plasmons are: 3.12 eV along a, 3.08 eV along b and 3.13 eV along c.", "Up to 8 eV, the mean ε₂ of the transitions between bands has a local peak of 16 at 1.0 eV. For light polarised along b, the ε₂ of the transitions between bands is already over 1 at 0.3 eV, the lowest energy that is looked at, so no onset is given. But it falls under 1 higher up. Counting only energies below 5 eV, it stays there longest from 0.91 eV, and that stretch ends at 4.28 eV. It stays under 1 from the plasmon up to 4.28 eV, which is a clear window of 1.20 eV.", "At 633 nm, by axis, ε is −7.9 + 1.7i along a, −7.6 + 1.0i along b and −7.7 + 2.8i along c. Depending on the polarisation, it reflects 88% along a, 92% along b and 80% along c, a contrast of 11 points by the unrounded values.", "Between 0.5 and 5 eV, a small sphere of it in water absorbs with its most prominent peak at 2.39 eV, where its cross-section for each volume is 228 μm² per μm³ and ε is −3.4 + 0.80i for the polarisation that absorbs most. The sphere's plasmon needs ε₁ near −3.5 and a small ε₂."]}, "run_times": {"this_property": ["r²SCAN single point with independent-particle optics (6 atoms, 960 k-points, 480-point k-mesh for the optics, 65 bands, k·p interpolation between the k-points): 40 s on 4 vCPUs (AMD EPYC)."]}}